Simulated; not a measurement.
{"formula": "Mg17AgAl11", "space_group": "Cm", "property": "relaxed structure and formation energy", "method": {"name": "r²SCAN", "program": "dft", "known_error": "On alloys and other crystals with few anions or none in our tests, it missed measured formation enthalpies by 0.05 eV per atom and volumes by 1.5% on average. Its competing phases and elements may have used any of our builds. Put on one zero, their energies agreed within 0.13 meV per atom in nine of ten, but about one magnetic run in fifty ended in another state."}, "notes": ["A learned potential took the relaxation's first steps, and DFT finished it. No distortion of lower symmetry was looked for, except any that an order of spins or orbitals brings, so the crystal may be unstable against one.", "The hull is built from a list of measured and predicted phases of these elements, in the same method. Most of those were relaxed by a learned potential and then loosely by DFT, which in a few left the potential's cell as it was.", "In our tests the cohesive energies of 22 transition metals missed by 0.4 eV per atom on average, and a compound carries its elements' errors in proportion.", "The states at the Fermi level are averaged over about 0.1 eV.", "A label such as Mg1 counts that element's sites, in the structure's order.", "The formation energy is relative to hcp Mg, fcc Ag and fcc Al.", "Our list of phases has no other structure of this formula, so none was compared.", "The relaxed crystal is itself among the listed phases, one from the Materials Project."], "structure": {"cell": {"a": 10.454, "b": 14.746, "c": 9.041, "beta": 125.25}, "sites": [["Mg", "2a", 0, 0, 0], ["Mg", "2a", 0.0017, 0, 0.6548], ["Mg", "2a", 0.3197, 0, 0.7159], ["Mg", "2a", 0.346, 0, 0.346], ["Mg", "2a", 0.6054, 0, 0.2909], ["Mg", "4b", 0.0156, 0.3017, 0.3173], ["Mg", "4b", 0.0433, 0.3584, 0.0014], ["Mg", "4b", 0.2011, 0.1993, 0.6855], ["Mg", "4b", 0.3283, 0.3285, 0.0011], ["Mg", "4b", 0.3428, 0.3415, 0.4005], ["Mg", "4b", 0.4479, 0.1563, 0.6067], ["Ag", "2a", 0.6338, 0, 0.8241], ["Al", "2a", 0.814, 0, 0.1817], ["Al", "4b", 0.0929, 0.0924, 0.3676], ["Al", "4b", 0.1839, 0.1825, 0.1862], ["Al", "4b", 0.2274, 0.4084, 0.6368], ["Al", "4b", 0.2773, 0.0903, 0.0014], ["Al", "4b", 0.4984, 0.3172, 0.8147]], "relaxed_in": "r²SCAN", "before_relaxation": {"source": "a calculated one from the Materials Project", "space_group": "Cm", "cell": {"a": 10.545, "b": 14.792, "c": 9.143, "beta": 125.2}, "sites": [["Mg", "2a", 0, 0, 0], ["Mg", "2a", 0.0024, 0, 0.6569], ["Mg", "2a", 0.3191, 0, 0.7155], ["Mg", "2a", 0.3466, 0, 0.3464], ["Mg", "2a", 0.6049, 0, 0.2897], ["Mg", "4b", 0.0164, 0.3013, 0.3173], ["Mg", "4b", 0.0432, 0.3585, 0.0009], ["Mg", "4b", 0.2006, 0.1992, 0.6853], ["Mg", "4b", 0.3283, 0.3283, 0.0005], ["Mg", "4b", 0.3429, 0.342, 0.4001], ["Mg", "4b", 0.4471, 0.1568, 0.6057], ["Ag", "2a", 0.6331, 0, 0.8231], ["Al", "2a", 0.8147, 0, 0.1817], ["Al", "4b", 0.0937, 0.0925, 0.3677], ["Al", "4b", 0.1842, 0.1827, 0.1859], ["Al", "4b", 0.2273, 0.4079, 0.6352], ["Al", "4b", 0.2781, 0.0909, 0.002], ["Al", "4b", 0.4988, 0.3173, 0.8151]]}}, "values": {"formation_energy_eV_per_atom": -0.033, "energy_above_hull_meV_per_atom": 1, "cohesive_energy_eV_per_atom": 2.5, "band_gap_eV": 0.0, "states_at_fermi_level_per_eV_per_atom": 0.32, "unenhanced_sommerfeld_coefficient_mJ_per_K2_per_mol_of_atoms": 0.76, "density_g_per_cm3": 2.39, "volume_Å3_per_atom": 19.63, "magnetic_order": "none", "dimensions_of_bonding": 3, "is_polar": true, "nearest_neighbours_Å": {"Ag–Al": 2.64, "Al–Al": 2.66, "Mg–Ag": 2.83, "Mg–Al": 2.87, "Mg–Mg": 3.01}, "neighbours": {"Mg1": "4 Mg (2 at 3.10 and 2 at 3.13 Å), 11 Al at 3.15 to 3.19 Å and 1 Ag at 3.19 Å", "Mg2": "7 Mg at 3.02 to 3.52 Å and 9 Al (6 at 3.07 to 3.09 and 3 at 3.52 to 3.53 Å)", "Mg3 and Mg11": "1 Ag at 2.83 to 2.92 Å, 4 Al at 2.88 to 3.18 Å and 8 Mg at 3.02 to 3.51 Å", "Mg4": "7 Mg at 3.02 to 3.51 Å, 6 Al (2 at 3.06, 2 at 3.07 and 2 at 3.08 Å) and 1 Ag at 3.57 Å [2 more Al at 3.54 Å]", "Mg5 and Mg10": "5 Al at 2.87 to 3.17 Å and 8 Mg (7 at 3.02 to 3.15 and 1 at 3.50 to 3.53 Å)", "Mg6 and Mg8": "5 Al at 2.88 to 3.16 Å and 8 Mg at 3.03 to 3.52 Å", "Mg7": "4 Al at 2.88 to 3.12 Å, 8 Mg (7 at 3.01 to 3.15 and 1 at 3.55 Å) and 1 Ag at 3.09 Å", "Mg9": "7 Mg (4 at 3.01 to 3.10 and 3 at 3.50 to 3.55 Å), 1 Ag at 3.06 Å and 5 Al (2 at 3.06, 1 at 3.07 and 2 at 3.08 Å) [3 more Al at 3.55 to 3.56 Å]", "Ag": "3 Al (1 at 2.64 and 2 at 2.75 Å) and 9 Mg at 2.83 to 3.57 Å [distorted icosahedron]", "Al1": "1 Ag at 2.64 Å, 2 Al at 2.74 Å and 8 Mg at 2.87 to 3.19 Å", "Al2": "3 Al (1 at 2.68, 1 at 2.72 and 1 at 2.74 Å) and 9 Mg at 2.88 to 3.52 Å [distorted icosahedron]", "Al3, Al5 and Al6": "3 Al at 2.66 to 2.74 Å and 8 Mg at 2.88 to 3.18 Å", "Al4": "2 Al at 2.68 and 2.70 Å, 1 Ag at 2.75 Å and 8 Mg at 2.89 to 3.16 Å"}, "lowest_mixture_of_other_formulas": [{"formula": "Mg3Al2", "space_group": "P4_132", "share_of_atoms": 0.884, "formation_energy_eV_per_atom": -0.018, "structure_is_from": "OQMD"}, {"formula": "Mg3Ag2Al", "space_group": "Fd-3m", "share_of_atoms": 0.103, "formation_energy_eV_per_atom": -0.174, "structure_is_by_analogy": true}, {"formula": "MgAl2", "space_group": "P6_3/mmc", "share_of_atoms": 0.013, "formation_energy_eV_per_atom": -0.012, "structure_is_from": "the Materials Project"}], "energy_above_that_mixture_meV_per_atom": 1}, "notes_on_the_results": {"notes": ["No moments survive from a start with parallel spins."]}, "run_times": {"relaxation_and_ground_state": ["The learned potential PET-MAD, first guess at the structure, which DFT may not use (29 atoms): 12 s on 4 vCPUs (Intel Xeon).", "r²SCAN single point, 3 runs (29 atoms): from 41 s (60 k-points, light settings) to 2.1 min (3×3×3 k-mesh, spin-polarised) on 4 vCPUs (Intel Xeon), summing to 4.1 min.", "r²SCAN single point (29 atoms, 180 k-points): 87 s on 16 vCPUs (AMD EPYC).", "r²SCAN relaxation (29 atoms, 4×4×4 k-mesh, 5 steps): 4 s on one H100 GPU.", "r²SCAN relaxation (29 atoms, 180 k-points, 4 steps): 2.0 min on 16 vCPUs (Intel Xeon).", "r²SCAN single point with band energies (29 atoms, 90 k-points, bands at 156 k-points): 47 s on 16 vCPUs (AMD EPYC).", "Together these used 86 vCPU-minutes and 4 s of an H100."]}}